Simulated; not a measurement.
{"formula": "Cr3Pd13", "space_group": "Amm2", "property": "relaxed structure and formation energy", "method": {"name": "r²SCAN", "program": "dft", "known_error": "On magnetic metals in our tests, it missed measured formation enthalpies by 0.08 eV per atom and volumes by 2% on average. Its competing phases and elements may have used any of our builds. Put on one zero, their energies agreed within 0.13 meV per atom in nine of ten, but about one magnetic run in fifty ended in another state."}, "notes": ["A learned potential took the relaxation's first steps, and DFT finished it. No distortion of lower symmetry was looked for, except any that an order of spins or orbitals brings, so the crystal may be unstable against one.", "The hull is built from a list of measured and predicted phases of these elements, in the same method. Most of those were relaxed by a learned potential and then loosely by DFT, which in a few left the potential's cell as it was.", "In our tests the cohesive energies of 22 transition metals missed by 0.4 eV per atom on average, and a compound carries its elements' errors in proportion.", "The states at the Fermi level are averaged over about 0.1 eV.", "A label such as Cr1 counts that element's sites, in the structure's order.", "Our list of phases has no other structure of this formula, so none was compared.", "r²SCAN puts the magnetic metals Cr, Fe and Co too low in energy beside many of their compounds, so one that has been made can seem unstable, most of all where that element is among its competing phases. In our tests, the formation energies of CoSb, Co₂P, Zr₂Co, HfCo₂, FeGe, FeSi and Cr₃Si lay about 0.1 to 0.2 eV per atom above measured ones, but those of Pt's alloys with Cr or Fe (CrPt₃, FePt, FePt₃ and Fe₃Pt) lay about as far below.", "r²SCAN can give a metal moments that are too large, or that the real one lacks, and can choose the wrong order."], "values": {"formation_energy_eV_per_atom": -0.112, "energy_above_hull_meV_per_atom": 11, "cohesive_energy_eV_per_atom": 4.1, "band_gap_eV": 0.0, "states_at_fermi_level_per_eV_per_atom": 1.27, "unenhanced_sommerfeld_coefficient_mJ_per_K2_per_mol_of_atoms": 2.99, "density_g_per_cm3": 10.82, "volume_Å3_per_atom": 14.76, "magnetic_order": "antiferromagnetic", "kind_of_order_is_decided_in_this_method": true, "net_moment_μB_per_formula_unit": 0.0, "dimensions_of_bonding": 3, "is_polar": true, "nearest_neighbours_Å": {"Cr–Pd": 2.69, "Pd–Pd": 2.7}, "neighbours": {"Cr1": "10 Pd at 2.69 to 2.77 Å and 2 Cr at 2.88 Å [cuboctahedron]", "Cr2": "11 Pd at 2.69 to 2.77 Å and 1 Cr at 2.88 Å [cuboctahedron]", "Pd1, Pd2, Pd3 and Pd6": "10 Pd at 2.70 to 2.81 Å and 2 Cr at 2.69 to 2.77 Å [cuboctahedron]", "Pd4": "1 Cr at 2.70 Å and 11 Pd at 2.73 to 2.81 Å [cuboctahedron]", "Pd5": "8 Pd at 2.70 to 2.80 Å and 4 Cr (2 at 2.70, 1 at 2.73 and 1 at 2.77 Å) [cuboctahedron]", "Pd7": "3 Cr (1 at 2.69, 1 at 2.74 and 1 at 2.76 Å) and 9 Pd at 2.73 to 2.80 Å [cuboctahedron]"}, "lowest_mixture_of_other_formulas": [{"formula": "CrPd3", "space_group": "Pm-3m", "share_of_atoms": 0.55, "formation_energy_eV_per_atom": -0.161, "structure_is_from": "the Materials Project"}, {"formula": "CrPd8", "space_group": "I4/mmm", "share_of_atoms": 0.45, "formation_energy_eV_per_atom": -0.078, "structure_is_from": "OQMD"}], "energy_above_that_mixture_meV_per_atom": 11}, "structure": {"cell": {"a": 7.823, "b": 7.673, "c": 7.871}, "sites": [["Cr", "2a", 0, 0, 0], ["Cr", "4c", 0.254, 0, 0.2647], ["Pd", "2a", 0, 0, 0.5091], ["Pd", "2b", 0.5, 0, 0.0128], ["Pd", "2b", 0.5, 0, 0.5118], ["Pd", "4c", 0.2465, 0, 0.7593], ["Pd", "4d", 0, 0.2387, 0.2567], ["Pd", "4e", 0.5, 0.2458, 0.2617], ["Pd", "8f", 0.2464, 0.2444, 0.0111]], "relaxed_in": "r²SCAN", "before_relaxation": {"source": "a calculated one from the Alexandria database", "space_group": "Amm2", "cell": {"a": 7.847, "b": 7.706, "c": 7.979}, "sites": [["Cr", "2a", 0, 0, 0], ["Cr", "4c", 0.2595, 0, 0.2763], ["Pd", "2a", 0, 0, 0.5184], ["Pd", "2b", 0.5, 0, 0.0227], ["Pd", "2b", 0.5, 0, 0.5196], ["Pd", "4c", 0.243, 0, 0.7683], ["Pd", "4d", 0, 0.2302, 0.2621], ["Pd", "4e", 0.5, 0.2472, 0.271], ["Pd", "8f", 0.2456, 0.2425, 0.0201]]}}, "notes_on_the_results": {"notes": ["The formation energy is relative to antiferromagnetic bcc Cr and fcc Pd (ferromagnetic in r²SCAN, unlike the real metal; the moments lower that metal by about 10 meV per Pd atom).", "The relaxed crystal is itself among the listed phases, one from Alexandria."]}, "run_times": {"relaxation_and_ground_state": ["The learned potential PET-OMat, first guess at the structure, which DFT may not use (16 atoms): 8 s on 4 vCPUs (AMD EPYC).", "r²SCAN single point (16 atoms, 36 k-points, spin-polarised): 56 s on 4 vCPUs (Intel Xeon).", "r²SCAN single point, 18 runs (spin-polarised): from 13 s (16 atoms, 192 k-points, light settings) to 2.5 min (32 atoms, 128 k-points, light settings) on 16 vCPUs, summing to 17 min.", "r²SCAN relaxation, 3 runs (spin-polarised): from 29 s (16 atoms, 150 k-points, 5 steps) to 4.2 min (32 atoms, 96 k-points, 6 steps) on 16 vCPUs, summing to 6.7 min.", "r²SCAN single point with band energies (32 atoms, 196 k-points, bands at 102 k-points, spin-polarised): 3.6 min on 16 vCPUs (AMD EPYC).", "Together these used 7.3 vCPU-hours."]}}